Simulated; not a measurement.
{"formula": "PdCd", "space_group": "P4/mmm", "property": "orbital make-up of the electronic states", "method": {"name": "r²SCAN, with Löwdin's projections of the states", "program": "our DFT code", "known_error": "In our tests on 61 crystals, our DFT code and VASP agreed within 0.05 eV on a centre and 1 point on a share nine times in ten, but another choice of orbitals often changes a share by 10 to 60% of itself, and typically moves a centre by 0.1 eV, or by 0.3 for an early metal's d and 0.7 for a metal's p."}, "notes": ["Our DFT code projects the states on free atoms' orbitals, made orthogonal by Löwdin's method, and our own script averages over energy, so counts and shares are approximate.", "A shell's centre is the mean energy of the middle 80% of its filled states, over all its element's atoms, and its marks are the means around their 10% and 90% points. Its count includes its share of the bonds, so a formally empty shell has one too.", "In our tests against measurement (in arXiv:1505.05245 and arXiv:2007.11150), r²SCAN put the d states of Zn and Cd 1.6 to 3.2 eV too high.", "Energies are from the Fermi level, and states are counted down to −12 eV, or −17 for Cd 4d. A shell may have gaps between its marks, so its centre is a mean and needn't be a level. Weight in a distant band can pull a mark far out, and the centre too.", "Densities of states are of both spins, and are converged to about 5%, except beside narrow peaks and in dips. Those at the Fermi level are averaged over about 0.1 eV, so beside a steep edge they take in its tail."], "caution": "Some of these results are doubtful; see the notes after them.", "values": {"filled_shells": {"Pd 4d": {"electrons_per_atom": 9.6, "centre_eV": -2.85, "lower_mark_eV": -4.3, "upper_mark_eV": -1.8}, "Cd 4d": {"electrons_per_atom": 10.0, "centre_eV": -9.14, "lower_mark_eV": -9.6, "upper_mark_eV": -8.6}}, "states_at_the_fermi_level_per_eV_per_atom": 0.23, "mean_states_per_eV_per_atom_in_ranges_from_the_fermi_level": {"−1.5 to 0 eV": 0.3, "−0.3 to 0 eV": 0.23, "0 to 0.3 eV": 0.28, "0 to 1.5 eV": 0.31}, "shares_at_the_fermi_level_percent": {"Pd 4d": 25, "Cd 4d": 1, "the rest": 74}, "states_at_the_fermi_level_per_eV_per_atom_of_its_element": {"Pd 4d": 0.11, "Cd 4d": 0.007}}, "structure": {"cell": {"a": 3.031, "c": 3.679}, "sites": [["Pd", "1a", 0, 0, 0], ["Cd", "1d", 0.5, 0.5, 0.5]], "relaxed_in": "r²SCAN", "starting_structure": "a measured one from the Crystallography Open Database"}, "ground_state": {"method": "r²SCAN", "program": "our DFT code", "energy_above_hull_meV_per_atom": 0, "magnetic_order": "none"}, "notes_on_the_results": {"notes": ["Within 1.5 eV of the Fermi level the density of states, per eV and atom and averaged over about 0.1 eV, is highest (0.50) at the lower end of that range. Within 1.5 eV of the Fermi level it is lowest (0.23) at −0.20 eV.", "The rest of the states lies in shells that aren't named, such as most elements' outer s, or in no orbital, as between the atoms. At the Fermi level it is so large that the named shells are a poor description. Most metals' empty p shells aren't projected on, so their neighbours' counts and shares take in part of that weight."]}, "run_times": {"this_property": ["Our DFT code, r²SCAN single point with density of states (2 atoms, 1,440 k-points, 8,712-point k-mesh for the density of states): 11 s on 4 vCPUs (AMD EPYC)."]}}